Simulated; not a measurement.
{"material": "amorphous AlPO₄ on GaN", "family": "amorphous insulators on GaN and silicon carbide", "design": {"channel": "GaN", "host": "Al", "guest": "P", "share": 0.5, "nitrogen": 0}, "what": "one cell of amorphous AlPO₄", "formula": "Al19O76P19", "method": "Quenched from the melt with the learned potential PET-MAD, which also gave the vibrations, and relaxed with its cell in r²SCAN (our DFT code). The gap with vibrations is from one snapshot, so its difference from the gap at rest is noisy. A gap is at Γ. It passes over one filled level for every 20 anions, and up to as many empty ones that are spread over fewer than ten atoms. The optical permittivity is from r²SCAN in VASP.", "check_against_measurements": {"summary": "Barriers for holes were compared with 18 photoemission values from three groups, mostly of simple oxides on GaN. A change of insulator within one group's values was 0.63 eV off, against 1.03 eV for predicting no change, but among the metal oxides alone it was hardly better than predicting no change. Barriers for electrons failed the same check (1.6 eV off, no better than no change), and oxynitrides, the interface's own dipole and the other properties are unchecked.", "properties": {"barrier for holes": {"bar": "missed, with an error in a change of 0.63 eV, where 0.5 was allowed and predicting no change gives 1.03", "least_change_taken_as_resolved": "0.65 eV"}}, "failed": {"barrier for electrons": "an error in a change of 1.63 eV, against a bar of 0.50 and 1.60 for predicting no change"}}, "known_limit": "Against 12 measured cases on GaN and SiC, ten of this method's conduction edges were within about 0.8 eV, as often high as low. MgO's was about 3 eV too low, and that of an oxide of Al and Ti 1.5 eV too high. So a change in the barrier for electrons between insulators was no better than predicting none.", "caveats": ["By our own rule, a cell is partly crystallised if its cations' strongest Bragg peak is over half a perfect crystal's. Glassy ones have 0.15 to 0.4 of it, and some lie between.", "The hybrid's gaps of these glasses can miss those of real films by about 2 eV either way. Silica's is 9.9 eV against a measured 8.9 (Afanas'ev and Stesmans, 2000), and MgO's barriers on GaN are 2.3 eV for holes and 0.1 for electrons, against a measured 1.2 and 2.8 (Supardan and colleagues, 2019)."], "quench_ps": 13.8, "partly_crystallised": false, "density_g_cm3": 2.023, "optical_permittivity_zz": 1.984, "gap_ev": {"r2scan": 5.123, "hse06": 6.24, "dielectric_dependent_pbe0": 9.63, "dielectric_dependent_pbe0_with_vibrations": 9.649}, "cations": {"Al": {"anions_around": 4.474, "median_bond_angstrom": 1.794}, "P": {"anions_around": 4.0, "median_bond_angstrom": 1.532}}, "largest_force_left_ev_angstrom": 0.043, "structure_from_learned_potential": {"lattice_angstrom": [[12.366, 0.0, 0.0], [0.0, 12.366, 0.0], [0.0, 0.0, 12.366]], "sites_fractional": [["O", 0.2511, 0.915, 0.9224], ["O", 0.6753, 0.8598, 0.6503], ["O", 0.2656, 0.3059, 0.8146], ["Al", 0.4856, 0.3558, 0.5153], ["O", 0.2215, 0.1281, 0.9037], ["P", 0.3499, 0.8432, 0.9246], ["P", 0.965, 0.1296, 0.8107], ["O", 0.1348, 0.5713, 0.2602], ["O", 0.5072, 0.2462, 0.6095], ["O", 0.8354, 0.3762, 0.4354], ["O", 0.4969, 0.6293, 0.7216], ["O", 0.9727, 0.0928, 0.6861], ["O", 0.0597, 0.3846, 0.225], ["O", 0.8324, 0.7277, 0.6122], ["O", 0.0837, 0.3845, 0.4551], ["P", 0.7385, 0.5864, 0.8278], ["Al", 0.9546, 0.4489, 0.4731], ["P", 0.1871, 0.923, 0.4147], ["O", 0.4353, 0.8915, 0.4366], ["P", 0.3531, 0.3591, 0.3075], ["O", 0.7693, 0.6046, 0.9387], ["Al", 0.0419, 0.1289, 0.4674], ["Al", 0.2262, 0.0819, 0.5869], ["Al", 0.504, 0.6328, 0.5577], ["O", 0.4675, 0.4521, 0.0317], ["O", 0.5044, 0.4844, 0.5801], ["O", 0.3098, 0.5429, 0.7543], ["O", 0.318, 0.3549, 0.5795], ["Al", 0.136, 0.7237, 0.2868], ["O", 0.0419, 0.1887, 0.3465], ["O", 0.0301, 0.767, 0.6188], ["O", 0.3933, 0.3368, 0.1886], ["Al", 0.3422, 0.2027, 0.8842], ["O", 0.5646, 0.9705, 0.198], ["O", 0.42, 0.0831, 0.151], ["O", 0.842, 0.5438, 0.7547], ["P", 0.0532, 0.5044, 0.2006], ["O", 0.1929, 0.7486, 0.1547], ["Al", 0.367, 0.6153, 0.3164], ["O", 0.936, 0.543, 0.2144], ["O", 0.6283, 0.3592, 0.4605], ["Al", 0.3541, 0.7681, 0.4636], ["O", 0.1161, 0.3295, 0.9895], ["O", 0.3701, 0.2701, 0.0054], ["O", 0.7453, 0.4501, 0.6006], ["P", 0.3849, 0.3764, 0.0659], ["P", 0.3127, 0.7481, 0.1325], ["Al", 0.4507, 0.9469, 0.1125], ["Al", 0.3075, 0.4038, 0.7159], ["O", 0.9548, 0.5741, 0.4141], ["O", 0.1312, 0.0144, 0.483], ["O", 0.1621, 0.5049, 0.8987], ["P", 0.9189, 0.8098, 0.5714], ["O", 0.9155, 0.0707, 0.5043], ["Al", 0.1638, 0.9928, 0.8361], ["P", 0.8798, 0.0375, 0.6166], ["O", 0.7098, 0.6941, 0.7641], ["O", 0.3265, 0.7435, 0.0049], ["O", 0.773, 0.0743, 0.6576], ["O", 0.3356, 0.4791, 0.3203], ["O", 0.388, 0.7184, 0.5898], ["O", 0.7579, 0.2519, 0.5754], ["O", 0.6435, 0.6707, 0.5688], ["O", 0.456, 0.657, 0.4173], ["P", 0.1568, 0.4444, 0.0024], ["Al", 0.1073, 0.3072, 0.3318], ["O", 0.4456, 0.1726, 0.7934], ["O", 0.0945, 0.8551, 0.7909], ["O", 0.3655, 0.8524, 0.172], ["O", 0.0257, 0.0437, 0.8735], ["O", 0.3535, 0.0664, 0.5197], ["P", 0.5159, 0.2538, 0.7316], ["O", 0.2639, 0.7048, 0.3621], ["Al", 0.1487, 0.2491, 0.8765], ["O", 0.847, 0.1498, 0.8323], ["P", 0.7036, 0.746, 0.6454], ["O", 0.0778, 0.5118, 0.0743], ["O", 0.1567, 0.4327, 0.6793], ["P", 0.0946, 0.7504, 0.7308], ["O", 0.1429, 0.2, 0.5567], ["O", 0.7939, 0.6584, 0.3139], ["O", 0.4444, 0.9069, 0.9754], ["O", 0.6545, 0.4989, 0.7995], ["O", 0.2118, 0.0323, 0.7113], ["P", 0.8433, 0.4415, 0.6838], ["O", 0.2808, 0.9883, 0.3514], ["O", 0.2393, 0.8559, 0.5021], ["Al", 0.7627, 0.212, 0.7189], ["O", 0.266, 0.4393, 0.0667], ["P", 0.7384, 0.3527, 0.509], ["O", 0.8969, 0.9155, 0.6439], ["O", 0.3737, 0.651, 0.1774], ["O", 0.6317, 0.241, 0.7694], ["O", 0.4372, 0.3192, 0.3857], ["O", 0.0295, 0.2351, 0.8073], ["P", 0.9087, 0.636, 0.3128], ["Al", 0.5358, 0.4978, 0.7243], ["P", 0.3908, 0.0036, 0.4194], ["Al", 0.3625, 0.6797, 0.7243], ["O", 0.2483, 0.2966, 0.3224], ["Al", 0.1617, 0.5532, 0.7608], ["O", 0.5933, 0.1784, 0.2325], ["O", 0.4678, 0.3712, 0.7614], ["O", 0.1209, 0.8684, 0.3316], ["O", 0.4666, 0.0753, 0.3526], ["O", 0.8324, 0.3402, 0.7498], ["O", 0.3763, 0.7891, 0.8197], ["O", 0.9928, 0.7212, 0.2836], ["Al", 0.1729, 0.3452, 0.5647], ["O", 0.9248, 0.8347, 0.4576], ["O", 0.0476, 0.6474, 0.7822], ["P", 0.5216, 0.0858, 0.2279], ["O", 0.9452, 0.4475, 0.6159], ["O", 0.2068, 0.7041, 0.6993]]}, "structure_after_r2scan": {"lattice_angstrom": [[12.348, 0.027, -0.443], [0.027, 12.318, -0.156], [-0.443, -0.156, 12.524]], "sites_fractional": [["O", 0.2697, 0.9206, 0.9249], ["O", 0.6668, 0.8649, 0.6262], ["O", 0.2891, 0.3105, 0.8156], ["Al", 0.4816, 0.3514, 0.5229], ["O", 0.2555, 0.1312, 0.8965], ["P", 0.3567, 0.8344, 0.9344], ["P", 0.9895, 0.1339, 0.801], ["O", 0.1285, 0.5716, 0.2424], ["O", 0.5108, 0.2477, 0.6204], ["O", 0.8225, 0.3839, 0.4363], ["O", 0.4976, 0.6358, 0.7178], ["O", 0.9822, 0.074, 0.6862], ["O", 0.0606, 0.3789, 0.2204], ["O", 0.8199, 0.7269, 0.5884], ["O", 0.0725, 0.3869, 0.4573], ["P", 0.7513, 0.6096, 0.8193], ["Al", 0.9457, 0.4566, 0.4669], ["P", 0.1715, 0.9214, 0.4084], ["O", 0.4205, 0.8857, 0.443], ["P", 0.3339, 0.3479, 0.3187], ["O", 0.7875, 0.6396, 0.928], ["Al", 0.0284, 0.1298, 0.4638], ["Al", 0.2194, 0.0814, 0.5852], ["Al", 0.4903, 0.6305, 0.557], ["O", 0.4738, 0.4486, 0.1241], ["O", 0.5002, 0.4836, 0.5828], ["O", 0.3154, 0.5455, 0.7607], ["O", 0.3163, 0.3544, 0.583], ["Al", 0.1212, 0.7248, 0.2713], ["O", 0.0189, 0.1917, 0.3468], ["O", 0.0162, 0.7591, 0.6316], ["O", 0.3512, 0.306, 0.2004], ["Al", 0.3717, 0.2132, 0.8911], ["O", 0.5616, 0.953, 0.2331], ["O", 0.4299, 0.0722, 0.1583], ["O", 0.8512, 0.563, 0.7512], ["P", 0.0493, 0.4953, 0.1852], ["O", 0.178, 0.753, 0.1455], ["Al", 0.3485, 0.608, 0.3129], ["O", 0.9306, 0.5325, 0.1882], ["O", 0.6206, 0.3558, 0.4687], ["Al", 0.3379, 0.7633, 0.4619], ["O", 0.135, 0.3174, 0.9775], ["O", 0.3957, 0.284, 0.0133], ["O", 0.7448, 0.4577, 0.6026], ["P", 0.3868, 0.3719, 0.0992], ["P", 0.2981, 0.7471, 0.1317], ["Al", 0.4563, 0.9319, 0.13], ["Al", 0.3141, 0.4069, 0.7172], ["O", 0.9473, 0.5671, 0.3873], ["O", 0.1193, 0.0149, 0.4754], ["O", 0.1696, 0.4994, 0.8997], ["P", 0.9142, 0.8046, 0.5646], ["O", 0.9066, 0.073, 0.5049], ["Al", 0.1854, 0.9981, 0.8343], ["P", 0.8778, 0.0374, 0.6141], ["O", 0.7161, 0.7111, 0.749], ["O", 0.3131, 0.7398, 0.0063], ["O", 0.7794, 0.0831, 0.66], ["O", 0.3197, 0.4698, 0.3176], ["O", 0.3729, 0.7134, 0.5881], ["O", 0.7696, 0.2593, 0.5774], ["O", 0.6304, 0.668, 0.5614], ["O", 0.4378, 0.6516, 0.4189], ["P", 0.1644, 0.4355, 0.9982], ["Al", 0.0904, 0.3061, 0.3358], ["O", 0.4778, 0.1858, 0.8098], ["O", 0.1064, 0.8603, 0.7905], ["O", 0.3554, 0.8499, 0.1752], ["O", 0.0538, 0.0578, 0.8743], ["O", 0.3437, 0.0642, 0.5228], ["P", 0.5352, 0.2647, 0.7402], ["O", 0.2481, 0.7028, 0.3542], ["Al", 0.1747, 0.2459, 0.8634], ["O", 0.8765, 0.167, 0.8254], ["P", 0.6972, 0.751, 0.6282], ["O", 0.0735, 0.4911, 0.0619], ["O", 0.1604, 0.4323, 0.6812], ["P", 0.0984, 0.7514, 0.7363], ["O", 0.1352, 0.2003, 0.5554], ["O", 0.7828, 0.6443, 0.2763], ["O", 0.4577, 0.8825, 0.9967], ["O", 0.6683, 0.5177, 0.7972], ["O", 0.2155, 0.0322, 0.7072], ["P", 0.8528, 0.4592, 0.6799], ["O", 0.2655, 0.9847, 0.3523], ["O", 0.2235, 0.8524, 0.4955], ["Al", 0.7827, 0.2268, 0.7189], ["O", 0.2729, 0.441, 0.0698], ["P", 0.7355, 0.3571, 0.5124], ["O", 0.8825, 0.9125, 0.6286], ["O", 0.3543, 0.6472, 0.1785], ["O", 0.6562, 0.2606, 0.7699], ["O", 0.4274, 0.3144, 0.3937], ["O", 0.0586, 0.2332, 0.78], ["P", 0.8988, 0.626, 0.2848], ["Al", 0.5445, 0.5067, 0.7233], ["P", 0.3776, 0.9989, 0.4249], ["Al", 0.361, 0.6806, 0.7234], ["O", 0.2318, 0.2902, 0.3477], ["Al", 0.1676, 0.5529, 0.7665], ["O", 0.5963, 0.1628, 0.2688], ["O", 0.4857, 0.382, 0.7667], ["O", 0.1036, 0.8691, 0.32], ["O", 0.452, 0.069, 0.3632], ["O", 0.8574, 0.3582, 0.7445], ["O", 0.3792, 0.7794, 0.8307], ["O", 0.9784, 0.7154, 0.2636], ["Al", 0.1696, 0.3453, 0.5652], ["O", 0.935, 0.8218, 0.4544], ["O", 0.0608, 0.6519, 0.7952], ["P", 0.522, 0.0724, 0.2519], ["O", 0.9451, 0.475, 0.6078], ["O", 0.2045, 0.7025, 0.6972]]}, "run_times": ["r²SCAN and HSE06 on the channel's crystal in our DFT code (4 atoms): 11 s on 16 vCPUs (Intel Xeon).", "melt, quench and vibrations of the glass with PET-MAD, 6 runs (114 atoms): 1,860 to 2,666 s each on 4 vCPUs (AMD EPYC, Intel Xeon).", "r²SCAN relaxation of the glass in our DFT code, 6 runs (114 atoms): 264 to 468 s each on 16 vCPUs (AMD EPYC, Intel Xeon).", "levels of the glass in our DFT code, once with HSE06 and twice with dielectric-dependent PBE0, 6 runs (114 atoms): 201 to 422 s each on 16 vCPUs (AMD EPYC).", "melt and quench of the insulator on the channel with PET-MAD, 10 runs (297 atoms): 1,258 to 1,915 s each on 16 vCPUs (AMD EPYC).", "r²SCAN relaxation of the stack in our DFT code, 10 runs (387 atoms): 338 to 1,121 s each on 16 vCPUs (AMD EPYC, Intel Xeon)."]}